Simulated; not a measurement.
{"formula": "Ni2AgIn2", "space_group": "P4/mbm", "property": "optical response and colour of a metal", "method": {"name": "r²SCAN", "program": "dft", "known_error": "In our tests on 21 metals, its reflectance near 633 nm missed the measured one by 4 percentage points in the median, but by 19 to 28 in copper, TiN and AuAl₂, and in an earlier test by 38 in VN."}, "notes": ["The spectrum is that of independent particles, without local fields or spin–orbit coupling. The free electrons' damping isn't calculated, but taken as 0.1 eV. The transitions between bands are smeared by 0.1 eV, and their lifetimes, which would smooth peaks and dips, are left out.", "A reflectance is a flat surface's at normal incidence, and the colour is that of its mirror reflection in daylight. They and ε are means over polarisations. The film is free-standing and has that mean ε, and the sunlight is AM1.5G. The sphere is far smaller than the wavelength, and a value for a range is a mean over photon energy.", "r²SCAN puts the filled d bands of Ag too high, so any transitions from them begin too low, in a true metal by some tenths of an eV.", "The lowest plasmon is taken as the first energy at which ε₁ rises through zero with an ε₂ under 2, or under 5 if that zero is sharp. The strongest peak of energy loss can lie far higher. Over 8 eV ε₁ often grazes zero, so the plasmon can be many eV wide, and another zero could have counted. Its energy hasn't been tested against measurement."], "structure": {"cell": {"a": 7.17, "c": 3.105}, "sites": [["Ni", "4g", 0.1281, 0.6281, 0], ["Ag", "2a", 0, 0, 0], ["In", "4h", 0.3322, 0.8322, 0.5]], "relaxed_in": "r²SCAN", "starting_structure": "a calculated one from the Alexandria database"}, "values": {"unscreened_plasma_energy_of_free_electrons_eV": 5.08, "least_unscreened_plasma_energy_over_polarisations_eV": 4.6, "polarisation_of_plasmon_and_onset": "along c", "lowest_plasmon_eV": 11.46, "interband_onset_eV": null, "reflectance_percent": {"450 nm": 49, "550 nm": 55, "633 nm": 54, "650 nm": 54}, "permittivity_at_633_nm": {"ε1": 1.5, "ε2": 22}, "interband_ε2": {"0.5 eV": 45, "0.75 eV": 22, "1 eV": 12, "1.25 eV": 12, "1.5 eV": 15, "2 eV": 21, "3 eV": 14, "5 eV": 8.0}, "colour_CIELAB": {"L*": 79, "a*": -2, "b*": 5, "C*": 5}, "sunlight_absorbed_by_an_opaque_piece_percent": 43, "daylight_through_a_10_nm_film_percent": 23, "width_of_hyperbolic_range_eV": 0.0, "absorption_of_a_small_sphere_in_water_um2_per_um3": {"400 to 700 nm": 15, "700 to 1350 nm": 6.9}, "mean_interband_ε2_from_800_to_2500_nm": 18}, "ground_state": {"method": "r²SCAN", "program": "dft", "energy_above_hull_meV_per_atom": 105, "magnetic_order": "none"}, "notes_on_the_results": {"notes": ["The free electrons' plasma energy is 5.08 eV (4.6 across c and 5.9 along c). The plasmon is given for light polarised along c, where the crystal conducts best. That polarisation's ε₁ first rises through zero at 1.36 eV, but with an ε₂ of 6.7 that is too damped to count as a plasmon. The lowest zero that is sharp, or has little loss, is the plasmon at 11.46 eV.", "Up to 8 eV, the mean ε₂ of the transitions between bands has a local peak of 25 at 1.8 eV. For light polarised along c, the ε₂ of the transitions between bands is already over 1 at 0.3 eV, the lowest energy that is looked at, so no onset is given. A clear window, in which it stays under 1 just above the plasmon, is looked for only where the plasmon lies under 5 eV.", "At 633 nm, by axis, ε is −0.42 + 21i across c and 5.4 + 23i along c. Depending on the polarisation, it reflects 55% across c and 53% along c, a contrast of 2 points.", "Between 0.5 and 5 eV, a small sphere of it in water absorbs with its most prominent peak at 1.30 eV, where its cross-section for each volume is 12 μm² per μm³ and ε is −3.4 + 6.5i for the polarisation that absorbs most. By 5 eV that cross-section has risen further, to 67. The sphere's plasmon needs ε₁ near −3.5 and a small ε₂.", "From 3.29 eV to 3.67 eV, ε₁ is negative for one polarisation and positive for another, and that is the widest of several such stretches. But to count as hyperbolic it has to be larger in size than ε₂ in both, and no such range is 0.05 eV wide. Within that stretch it comes nearest at 3.52 eV, where ε is 0.78 + 12i across c and −2.9 + 14i along c."]}, "run_times": {"this_property": ["r²SCAN single point with independent-particle optics (10 atoms, 400 k-points, 200-point k-mesh for the optics, 152 bands, k·p interpolation between the k-points): 2.4 min on 4 vCPUs (Intel Xeon)."]}}